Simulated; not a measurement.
{"material": "amorphous Si₇₆Al₂₄ oxide", "family": "silicate glasses and oxynitrides", "design": {"base": "Si", "second": "Al", "second_percent": 24, "third": null, "third_percent": 0, "fourth": null, "fourth_percent": 0, "nitrogen": 0}, "nominal_atomic_percent": {"Al": 8.33, "O": 65.28, "Si": 26.39}, "method": "The learned potential PET-MAD-S 1.6 cooled 6 melts of about 98 atoms (starting temperature 4000 to 4500 K) at 89 to 99 K/ps, with its pressure corrected to DFT's, to 45% of their starting temperature, and then to 300 K in a few ps. r²SCAN+rVV10 then relaxed each glass's atoms and volume at 0 K. Springs kept the hot anions from pairing. So fast a quench leaves more disorder than a real glass has, and the composition may really crystallise or unmix. VASP then calculated the cells in r²SCAN+rVV10 at one k-point, without spin. A learned potential proposes how the ions follow a strain or a field, and directions in which it slides are pinned. That can leave one cell's modulus a fifth too high. The moduli are Voigt's averages, an upper bound. Neighbours are counted within 1.32 times the cation's usual distance to its three nearest anions, and their means are over the cations. The mean bond length averages each kind of bond's median. The formation energy is from the elements' crystals and molecules, with no correction. The electrons' responses are plain r²SCAN's. The spectrum is of independent electrons on a finer mesh, with the empty bands raised by HSE06's shift. Tauc's line is fitted where α is 30,000 to 200,000 per cm, and no gap is given where it ends well below the cells' lowest transitions. The index is at 633 nm, from ε∞ in a finite field, with that spectrum's dispersion.", "check_against_measurements": {"summary": "Against measurements on dense films and bulk glasses of oxides and oxynitrides, this method's mean error, and its root-mean-square error in a change, were: density 1% low and 5% (45 cases); Young's modulus 18% low and 21% (29 cases); index 1% high and 3% (34 cases); dielectric constant κ 3% low and 37% (76 cases); Tauc gap 13% low and 23% (31 cases, and 1 with no value). Over amorphous materials of all sorts, they were 1% high and 2% for 50 bond lengths, and 1% high and 13% for 53 coordination numbers. No formation energy or thermal conductivity was compared.", "properties": {"density": {"bar": "met", "least_change_taken_as_resolved": "12%"}, "Young's modulus": {"bar": "missed, with an error in a change of 21% (23% among films), against a bar of 11% and 64% for predicting no change", "least_change_taken_as_resolved": "26%"}, "refractive index": {"bar": "missed, with an error in a change of 4.1% among films, against a bar of 3.5% and 19% for predicting no change", "least_change_taken_as_resolved": "7%"}, "dielectric constant κ": {"bar": "missed, with an error in a change of 37% (45% among films), against a bar of 15% and 90% for predicting no change", "least_change_taken_as_resolved": "45%"}, "Tauc gap": {"bar": "missed, with an error in a change of 23%, against a bar of 9% and 39% for predicting no change", "least_change_taken_as_resolved": "26%"}, "mean bond length": {"bar": "missed, with an error in a change of 2.7% among films, against a bar of 2% and 22% for predicting no change", "least_change_taken_as_resolved": "4%"}, "mean coordination number": {"bar": "missed, with an error in a change of 13% (15% among films), against a bar of 10% and 69% for predicting no change", "least_change_taken_as_resolved": "17%"}}}, "density_g_per_cm3": {"mean": 2.289, "standard_error": 0.045, "cells": 6}, "youngs_modulus_gpa": {"mean": 69.729, "standard_error": 2.043, "cells": 6}, "refractive_index": {"mean": 1.479, "standard_error": 0.009, "cells": 4}, "static_dielectric_constant": {"mean": 4.269, "standard_error": 0.07, "cells": 4}, "tauc_gap_ev": {"mean": 6.704, "standard_error": 0.126, "cells": 4}, "mean_coordination": {"mean": 3.995, "standard_error": 0.009, "cells": 6}, "mean_bond_length_angstrom": {"mean": 1.645, "standard_error": 0.002, "cells": 6}, "formation_energy_ev_per_atom": {"mean": -2.977, "standard_error": 0.006, "cells": 6}, "neighbours": {"Al": {"O": {"number": 3.958, "median_distance_angstrom": 1.734}}, "O": {"Al": {"number": 0.495, "median_distance_angstrom": 1.734}, "Si": {"number": 1.628, "median_distance_angstrom": 1.619}}, "Si": {"O": {"number": 4.006, "median_distance_angstrom": 1.619}}}, "spectrum": {"note": "Near and below the gap it includes the defect states that so fast a quench leaves.", "photon_energy_ev": [5.7, 6.2, 6.7, 7.2, 7.7, 8.2, 8.7, 9.2, 9.7], "epsilon_2": [0.0, 0.002, 0.016, 0.043, 0.119, 0.252, 0.382, 0.556, 0.734]}, "notes_on_the_results": {"remarks": ["HSE06's highest filled and lowest empty levels at Γ, which may be a defect's, lie 6.22, 5.60, 6.01, 6.17 eV apart in the cells. It puts the six levels on each side of the gap 1.14 eV further apart, on average, than r²SCAN does.", "Tauc's line is fitted to the cells' mean r²SCAN spectrum of independent electrons, raised by that much, where α is 30,000 to 200,000 cm⁻¹. α first reaches 10,000 cm⁻¹ at 7.25 eV and 100,000 cm⁻¹ at 8.75 eV.", "The cells' own indices are 1.474, 1.463, 1.477, 1.504, and those cells' mean density is 2.257 g/cm³."]}, "run_times": ["melt and quench on the learned potential PET-MAD-S 1.6, 6 runs (98 atoms): 2,923 to 3,448 s each on 4 vCPUs (Intel Xeon).", "r²SCAN+rVV10 relaxation in VASP, 6 runs (98 atoms): 267 to 419 s each on 16 vCPUs (AMD EPYC, Intel Xeon).", "r²SCAN response to a field in VASP, 4 runs (98 atoms): 733 to 1,367 s each on 16 vCPUs (AMD EPYC, Intel Xeon).", "r²SCAN+rVV10 force constants in VASP, 4 runs (98 atoms): 367 to 685 s each on 16 vCPUs (AMD EPYC, Intel Xeon).", "r²SCAN+rVV10 elastic constants in VASP, 6 runs (98 atoms): 720 to 1,055 s each on 16 vCPUs (AMD EPYC, Intel Xeon).", "HSE06 levels in VASP, 4 runs (98 atoms): 103 to 165 s each on 16 vCPUs (AMD EPYC, Intel Xeon).", "r²SCAN optical spectrum in VASP, 4 runs (98 atoms): 388 to 696 s each on 16 vCPUs (AMD EPYC, Intel Xeon).", "r²SCAN response to a field in VASP (again, by damped steps, as the Born charges had missed their sum rule), 3 runs (98 atoms): 892 to 2,773 s each on 16 vCPUs (AMD EPYC, Intel Xeon)."]}